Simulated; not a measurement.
{"formula": "C10H12Br4CoN2", "space_group": "P-1", "property": "relaxed structure and formation energy", "method": {"name": "r²SCAN+rVV10", "program": "dft", "known_error": "On molecular and organic crystals with hydrogen in our tests, none with a Hubbard U, it put 14 formation energies 0.1 eV per atom below their measured enthalpies, and made volumes 5% too small, on average. Its competing phases and elements may have used any of our builds. Put on one zero, their energies agreed within 0.13 meV per atom in nine of ten, but about one magnetic run in fifty ended in another state."}, "notes": ["The hull is built from a list of measured and predicted phases of these elements, in the same method. Most of those were relaxed by a learned potential and then loosely by DFT, which in a few left the potential's cell as it was.", "In our tests the cohesive energies of 22 transition metals missed by 0.4 eV per atom on average, and a compound carries its elements' errors in proportion.", "The formation energy leaves out zero-point energy, which matters with so much hydrogen, and in our tests those of compounds rich in N–H bonds lay 0.06 to 0.19 eV per atom below their measured enthalpies.", "The cohesive energy is relative to free atoms, and not to free molecules.", "An organic compound can lie far above the hull and still keep, since its bonds change only over high barriers.", "The groups are judged by their atoms' distances, and leave out bonds to metals.", "A label such as N1 counts that element's sites, in the structure's order.", "Our list of phases has no other structure of this formula, so none was compared.", "Without a U, the gap in r²SCAN+rVV10 of a compound with moments on an open d shell can be several times too narrow.", "r²SCAN+rVV10 can choose the wrong magnetic order, or give one to a crystal that really has none."], "caution": "Some of these results are doubtful; see the notes after them.", "structure": {"cell": {"a": 7.783, "b": 8.128, "c": 12.49, "alpha": 88.67, "beta": 82.72, "gamma": 80.12}, "sites": [["N", "2i", 0.1991, 0.3364, 0.4192], ["N", "2i", 0.2417, 0.7408, 0.9239], ["H", "2i", 0.0252, 0.5862, 0.6538], ["H", "2i", 0.0647, 0.8988, 0.3725], ["H", "2i", 0.0933, 0.5547, 0.9201], ["H", "2i", 0.118, 0.953, 0.1868], ["H", "2i", 0.1535, 0.2501, 0.1526], ["H", "2i", 0.1593, 0.1391, 0.8501], ["H", "2i", 0.2083, 0.7398, 0.5187], ["H", "2i", 0.2584, 0.0991, 0.6357], ["H", "2i", 0.2709, 0.3998, 0.3628], ["H", "2i", 0.3383, 0.6587, 0.9553], ["H", "2i", 0.3909, 0.9277, 0.9237], ["H", "2i", 0.4199, 0.2587, 0.4946], ["Co", "2i", 0.4438, 0.678, 0.2207], ["C", "2i", 0.0142, 0.0408, 0.1564], ["C", "2i", 0.0121, 0.1677, 0.5685], ["C", "2i", 0.0356, 0.2058, 0.1372], ["C", "2i", 0.0275, 0.3405, 0.4117], ["C", "2i", 0.0698, 0.7443, 0.5134], ["C", "2i", 0.0965, 0.6853, 0.9035], ["C", "2i", 0.1392, 0.0115, 0.864], ["C", "2i", 0.1895, 0.1657, 0.5735], ["C", "2i", 0.2679, 0.8981, 0.9049], ["C", "2i", 0.282, 0.2524, 0.4967], ["Br", "2i", 0.1635, 0.6027, 0.2001], ["Br", "2i", 0.3905, 0.3132, 0.9539], ["Br", "2i", 0.4063, 0.9477, 0.3022], ["Br", "2i", 0.4123, 0.5374, 0.6709]], "relaxed_in": "r²SCAN+rVV10", "before_relaxation": {"source": "a measured one from the Crystallography Open Database", "space_group": "P-1", "cell": {"a": 7.833, "b": 8.22, "c": 12.894, "alpha": 88.24, "beta": 83.01, "gamma": 79.38}, "sites": [["N", "2i", 0.2065, 0.3314, 0.4169], ["N", "2i", 0.2453, 0.741, 0.9249], ["H", "2i", 0.0155, 0.6091, 0.6468], ["H", "2i", 0.0414, 0.8758, 0.3859], ["H", "2i", 0.0874, 0.581, 0.9219], ["H", "2i", 0.0965, 0.9666, 0.1825], ["H", "2i", 0.1363, 0.2358, 0.1414], ["H", "2i", 0.1615, 0.1134, 0.8468], ["H", "2i", 0.178, 0.741, 0.5203], ["H", "2i", 0.2468, 0.1183, 0.6236], ["H", "2i", 0.2669, 0.3809, 0.3689], ["H", "2i", 0.3257, 0.6712, 0.9521], ["H", "2i", 0.3788, 0.9227, 0.9143], ["H", "2i", 0.4038, 0.2579, 0.4978], ["Co", "2i", 0.4422, 0.6731, 0.2206], ["C", "2i", 0.0082, 0.0425, 0.1548], ["C", "2i", 0.0231, 0.1785, 0.5623], ["C", "2i", 0.0315, 0.2017, 0.1311], ["C", "2i", 0.0368, 0.3351, 0.4093], ["C", "2i", 0.0586, 0.7422, 0.5168], ["C", "2i", 0.0998, 0.6913, 0.9074], ["C", "2i", 0.1444, 0.0047, 0.8624], ["C", "2i", 0.1922, 0.1753, 0.5687], ["C", "2i", 0.2728, 0.8921, 0.9027], ["C", "2i", 0.2851, 0.2562, 0.494], ["Br", "2i", 0.1651, 0.598, 0.1982], ["Br", "2i", 0.3941, 0.3127, 0.9477], ["Br", "2i", 0.399, 0.9377, 0.3028], ["Br", "2i", 0.4102, 0.5429, 0.6743]]}}, "values": {"formation_energy_eV_per_atom": -0.191, "energy_above_hull_meV_per_atom": 166, "cohesive_energy_eV_per_atom": 4.52, "band_gap_eV": 1.91, "gap_is_direct": true, "least_direct_gap_eV": 1.91, "density_g_per_cm3": 2.32, "volume_Å3_per_atom": 13.31, "magnetic_order": "ferromagnetic", "kind_of_order_is_decided_in_this_method": false, "net_moment_μB_per_formula_unit": 3.0, "covalent_groups_of_non_metals_per_formula_unit": {"C5H6N": 2}, "dimensions_of_bonding": 0, "is_polar": false, "nearest_neighbours_Å": {"N–H": 1.03, "H–C": 1.08, "Co–Br": 2.39}, "neighbours": {"N1 and N2": "1 H at 1.03 Å and 2 C at 1.34 Å (C–N–C 123°)", "H1, H2, H3, H4, H5, H6, H7, H8, H11 and H12": "1 C at 1.08 Å", "H9 and H10": "1 N at 1.03 Å, facing 1 Br at 2.56 to 2.58 Å (N–H···Br 135 to 137°)", "Co": "4 Br (1 at 2.39, 2 at 2.40 and 1 at 2.41 Å) [CoBr₄ tetrahedron]", "C1, C2, C3, C5, C7 and C8": "1 H at 1.08 Å and 2 C at 1.38 to 1.39 Å (C–C–C 119 to 120°)", "C4, C6, C9 and C10": "1 H at 1.08 Å, 1 N at 1.34 Å and 1 C at 1.38 Å (N–C–C 119°)", "Br1, Br2, Br3 and Br4": "1 Co at 2.39 to 2.41 Å"}, "lowest_mixture_of_other_formulas": [{"formula": "NH4Br", "space_group": "P-43m", "share_of_atoms": 0.414, "formation_energy_eV_per_atom": -0.6, "structure_is_from": "the Materials Project"}, {"formula": "C", "share_of_atoms": 0.31}, {"formula": "CH4", "space_group": "I-43m", "share_of_atoms": 0.172, "formation_energy_eV_per_atom": -0.258, "structure_is_from": "the Materials Project"}, {"formula": "CoBr2", "space_group": "P-3m1", "share_of_atoms": 0.103, "formation_energy_eV_per_atom": -0.627, "structure_is_from": "the Materials Project"}], "energy_above_that_mixture_meV_per_atom": 166}, "measured": ["Measured at 223 K: a = 7.833 Å, b = 8.220 Å, c = 12.894 Å, α = 88.24°, β = 83.01° and γ = 79.38° (Zhang et al., Acta Crystallographica E, 2005; COD 2205322). The relaxed volume is 4.7% smaller. In the measured cell, the relaxed fractional coordinates put every atom but H within 0.15 Å of its measured place, and every H within 0.32 Å. A measured place of H is often rough, above all where it was found with X-rays, which hardly see H and put it too near the atom that it is bonded to."], "notes_on_the_results": {"notes": ["DFT reaches this structure both by itself and after a learned potential has taken the relaxation's first steps. No distortion of lower symmetry was looked for, except any that an order of spins or orbitals brings, so the crystal may be unstable against one.", "The lowest orders that were compared lie within 1 meV per magnetic atom of each other, so in this method the crystal would order only below about 10 K, if at all, unless other pairs of spins couple more strongly.", "The strongest bonds, judged by their lengths, form separate C₅H₆N and CoBr₄ groups, and the shortest contact between those is H–H at 2.35 Å. That joins two of one kind of part, and not parts of different kinds. Between atoms other than H it is C–C at 3.30 Å.", "The formation energy is relative to N₂ molecules, H₂ molecules, ferromagnetic fcc Co (lower in r²SCAN+rVV10 than its usual form), graphite and solid Br₂.", "The magnetic order is undecided, since the lowest states are too close to rank with confidence.", "The band gap is direct, at the zone-boundary point k = (0, 0.5, 0). Both edges of the gap belong to the minority spin. The valence bands are as high at the zone-boundary point k = (0.5, 0, 0.5), to within 0.01 eV. Here k is in the reciprocal axes of the conventional cell."]}, "run_times": {"relaxation_and_ground_state": ["The learned potential PET-OMat, first guess at the structure, which DFT may not use (58 atoms): 51 s on 4 vCPUs (AMD EPYC).", "r²SCAN+rVV10 single point, 24 runs: from 5 s (58 atoms, 12 k-points, light settings) to 25 s (116 atoms, 6 k-points, spin-polarised, light settings) on 16 vCPUs (AMD EPYC), summing to 6.6 min.", "r²SCAN+rVV10 relaxation, 5 runs (58 atoms, spin-polarised): from 18 s (12 k-points, 2 steps) to 1.9 min (60 k-points, 2 steps) on 16 vCPUs, summing to 5.2 min.", "r²SCAN+rVV10 single point with band energies, 2 runs (58 atoms, 60 k-points, spin-polarised): 97 s (bands at 65 k-points) and 98 s (bands at 83 k-points) on 16 vCPUs (AMD EPYC).", "Together these used 4.1 vCPU-hours."]}}